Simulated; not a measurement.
{"property": "how strain changes a point defect's energies", "host": "B2 NiAl", "formula": "NiAl", "defect": "In on a site of Al", "symbol": "In_Al", "method": "Plane-wave PAW DFT, in a supercell of 128 sites with 6×6×6 k-points, Methfessel–Paxton smearing of 0.2 eV and the defect's own symmetry, at 0 K and without vibrations, dispersion or spin–orbit coupling. It started on that site and was rattled and relaxed, and no other site was searched. PBEsol relaxed the atoms to 0.005 eV/Å without strain, and to 0.01 at each strain of the series. r²SCAN and RPBE each moved the atoms again, without strain. Each method has its own lattice and elastic constants, and its cutoff's middle is 390 eV in PBEsol, 570 eV in r²SCAN and 390 eV in RPBE. Each relaxed cell was searched for lower electronic states of that symmetry. A strained one starts from the unstrained structure and magnetic order, so another form may come lower under strain. Dipoles come from the stress less the perfect supercell's, averaged over the defect's own symmetry.", "known_error": "On about 4×4×4 k-points the main method (PBEsol, or RPBE in Fe, Co and Ni) missed 63 measured volumes of solutes and vacancies in elemental metals by just over 25% of their mean size on average, with every clear sign right, which narrowly fails a mark that was set beforehand. It was worst in iron and for both vacancies that were checked, whose contractions came out about twice the measured ones. No compound was checked. The series' departures from straight lines depend on the k-mesh, and are unsure.", "definitions": "Strain and stress are positive in tension. The conventional cell's a lies along x and its b in the plane of x and y, and tensors are listed as xx, yy, zz, yz, xz and xy. The elastic dipole is minus the formation energy's slope in the strain, with the atoms' chemical potentials fixed. The relaxation volume is that energy's slope in the pressure, where 1 Å³ is 6.24 meV/GPa. It's the crystal's change of volume at a fixed number of sites. An atom's listed neighbours are only its nearest, and may leave out bonds that are over about a tenth longer. Under biaxial strain the crystal is a film on the named plane with a free face, and under uniaxial stress a bar along the named direction with free sides, both by linear elasticity.", "notes": [], "host_crystal": {"space_group": "Pm-3m", "a_b_c_Å": {"PBEsol": [2.862, 2.862, 2.862], "r²SCAN": [2.864, 2.864, 2.864], "RPBE": [2.916, 2.916, 2.916]}, "volume_per_atom_Å3": {"PBEsol": 11.72, "r²SCAN": 11.74, "RPBE": 12.4}, "bulk_modulus_GPa": {"PBEsol": 173, "r²SCAN": 176, "RPBE": 149}, "elastic_constants_in_PBEsol_GPa": {"C11": 225, "C12": 147, "C44": 128}}, "structure_in_PBEsol": {"point_group_within_0.04_Å": "m-3m", "in_words": "One In has 8 Ni at 2.58 Å and 6 Al at 2.89 Å, and lies on a site of Al, which in the perfect crystal has 8 neighbours at a mean 2.48 Å.", "nearest_atoms_Å": ["In 0.00 0.00 0.00", "Ni -1.49 -1.49 -1.49", "Ni -1.49 -1.49 1.49", "Ni 1.49 -1.49 -1.49", "Ni 1.49 -1.49 1.49", "Ni -1.49 1.49 -1.49", "Ni -1.49 1.49 1.49", "Ni 1.49 1.49 -1.49", "Ni 1.49 1.49 1.49", "Al 0.00 0.00 2.89", "Al 2.89 0.00 0.00", "Al 0.00 0.00 -2.89", "Al 0.00 2.89 0.00", "Al -2.89 0.00 0.00", "Al 0.00 -2.89 0.00"]}, "Bader_charges_and_volumes_in_PBEsol": "In +0.16 e and 15.3 Å³; the perfect host's Al +1.74 e and 6.2 Å³; the perfect host's Ni -1.74 e and 17.2 Å³", "elastic_dipole_eV": {"PBEsol": [7.5, 7.5, 7.5, 0.0, 0.0, 0.0], "r²SCAN": [7.9, 7.9, 7.9, 0.0, 0.0, 0.0], "RPBE": [7.4, 7.4, 7.4, 0.0, 0.0, 0.0]}, "relaxation_volume_Å3": {"PBEsol": 6.9, "r²SCAN": 7.2, "RPBE": 8.0}, "slopes_of_the_formation_energy": {"meV_per_%_of_biaxial_strain": {"(0 0 1)": {"PBEsol": -52, "r²SCAN": -57, "RPBE": -51}}, "meV_per_%_of_strain_under_uniaxial_stress": {"[1 0 0]": {"PBEsol": -16, "r²SCAN": -18, "RPBE": -15}}}, "agreement_of_the_methods": "Each of the defect's volumes and slopes has 3 methods. Of the 3 that aren't close to zero, they agree on every sign, and their range is a median 12% of the largest size.", "series_in_PBEsol": {"hydrostatic_pressure": {"volume_change_%": [-1.5, 0.0, 1.5], "pressure_GPa": [2.68, 0.0, -2.5], "defect": {"change_in_formation_energy_meV": [114, 0, -109], "mean_distance_from_In_to_its_8_nearest_Ni_Å": [2.567, 2.58, 2.593]}}, "biaxial_strain_on_(0 0 1)": {"strain_%": [-2.0, -1.0, 0.0, 1.0, 2.0], "stress_GPa": [-3.42, -1.75, 0.0, 1.86, 3.87], "volume_change_per_unit_strain": 0.69, "defect": {"change_in_formation_energy_meV": [106, 52, 0, -51, -100], "mean_distance_from_In_to_its_8_nearest_Ni_Å": [2.568, 2.574, 2.58, 2.587, 2.594]}}, "uniaxial_stress_along_[1 0 0]": {"strain_%": [-1.0, 0.0, 1.0], "stress_GPa": [-1.16, 0.0, 1.02], "volume_change_per_unit_strain": 0.21, "defect": {"change_in_formation_energy_meV": [16, 0, -16], "mean_distance_from_In_to_its_8_nearest_Ni_Å": [2.578, 2.58, 2.582]}}}, "run_times": ["PBEsol relaxation, in the DFT code (128 atoms): 32 s on 32 vCPUs (Intel Xeon).", "PBEsol relaxation and search for lower states of the perfect supercell, in the DFT code (128 atoms): 56 s on 32 vCPUs (AMD EPYC).", "PBEsol relaxation and search for lower states, in the DFT code (128 atoms): 81 s on 32 vCPUs (AMD EPYC).", "PBEsol relaxations and searches for lower states under strain of the perfect supercell, in the DFT code, 3 runs (128 atoms): 116 to 393 s each on 32 vCPUs (AMD EPYC).", "PBEsol relaxations and searches for lower states under strain, in the DFT code, 3 runs (128 atoms): 153 to 580 s each on 32 vCPUs (AMD EPYC, Intel Xeon).", "r²SCAN relaxation and search for lower states of the perfect supercell, in the DFT code (128 atoms): 123 s on 32 vCPUs (AMD EPYC).", "r²SCAN relaxation and search for lower states, in the DFT code (128 atoms): 413 s on 32 vCPUs (Intel Xeon).", "RPBE relaxation and search for lower states of the perfect supercell, in the DFT code (128 atoms): 76 s on 32 vCPUs (AMD EPYC).", "RPBE relaxation and search for lower states, in the DFT code (128 atoms): 78 s on 32 vCPUs (AMD EPYC)."]}